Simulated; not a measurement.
{"formula": "KN2SO2F5", "space_group": "P2_1/m", "property": "dielectric response", "method": {"name": "r²SCAN perturbation theory for the field, and r²SCAN+rVV10 finite displacements for the vibrations, at 0 K", "program": "dft", "known_error": "In our tests against measurements, in r²SCAN, electronic permittivities of main-group and closed-shell compounds were typically 4% too high (65 crystals)."}, "notes": ["The indices and the reflectance, at normal incidence, hold well below the gap and above the vibrations, and the polarisability is by Clausius and Mossotti's relation. A single permittivity is a mean over directions, and the single index and the reflectance follow from the mean electronic permittivity. The principal indices are listed lowest first, and the birefringence is their spread.", "Tensors have x along a and y in the plane of a and b, and a Born tensor is that of the atom at its site's listed position, with a row for each direction of the field. An element's sites are numbered in the structure's order.", "The listed frequencies are harmonic, at Γ and transverse, with each degenerate set given once, and a negative one is imaginary. Stability away from Γ wasn't calculated.", "The remaining notes are on the crystal's structure and ground state.", "The gap in r²SCAN+rVV10 is typically 20 to 30% too narrow, by our tests."], "values": {"static_permittivity": null, "electronic_permittivity": 2.22, "ionic_permittivity": null, "refractive_index": 1.49, "principal_refractive_indices": [1.405, 1.491, 1.567], "birefringence": 0.162, "reflectance_below_the_gap": 0.039, "electronic_polarisability_Å3_per_formula_unit": 9.58, "static_permittivity_tensor": null, "electronic_permittivity_tensor": [[2.24, 0, 0.06], [0, 1.98, 0], [0.06, 0, 2.44]], "born_charges_e": [{"site": "K", "mean": 1.22, "tensor": [[1.39, 0, 0], [0, 1.25, 0], [0.01, 0, 1.0]]}, {"site": "N1", "mean": -0.97, "tensor": [[-0.99, 0, -0.49], [0, -0.64, 0], [-0.61, 0, -1.29]]}, {"site": "N2", "mean": 1.68, "tensor": [[2.27, 0, 0], [0, 0.37, 0], [0.68, 0, 2.38]]}, {"site": "S", "mean": 4.17, "tensor": [[3.66, 0, 0.53], [0, 3.94, 0], [-0.18, 0, 4.9]]}, {"site": "O1", "mean": -1.01, "tensor": [[-0.78, 0, 0.3], [0, -0.52, 0], [0.23, 0, -1.74]]}, {"site": "O2", "mean": -0.94, "tensor": [[-1.78, 0, 0.01], [0, -0.44, 0], [-0.31, 0, -0.61]]}, {"site": "F1", "mean": -0.78, "tensor": [[-0.47, 0, 0.1], [0, -0.45, 0], [0.18, 0, -1.42]]}, {"site": "F2", "mean": -0.85, "tensor": [[-0.84, -0.44, -0.21], [-0.4, -0.86, -0.11], [-0.23, -0.22, -0.86]]}, {"site": "F3", "mean": -0.83, "tensor": [[-0.82, -0.46, -0.02], [-0.46, -0.91, -0.01], [0.23, 0.17, -0.76]]}], "infrared_active_frequencies_cm-1": [-23, 62, 69, 91, 133, 144, 174, 210, 213, 329, 334, 353, 384, 414, 467, 489, 548, 559, 571, 572, 643, 748, 763, 769, 784, 792, 827, 1096, 1355, 1435], "permittivity_that_each_adds": null, "other_optical_frequencies_cm-1": [-30, 45, 48, 77, 96, 100, 118, 133, 141, 177, 208, 303, 328, 335, 354, 387, 416, 467, 491, 550, 559, 572, 575, 642, 762, 772, 775, 796, 824, 844, 1096, 1352, 1411], "highest_polar_longitudinal_frequency_cm-1": 1466}, "structure": {"cell": {"a": 5.091, "b": 5.287, "c": 10.544, "beta": 101.68}, "sites": [["K", "2e", 0.0386, 0.25, 0.1545], ["N", "2e", 0.297, 0.25, 0.8305], ["N", "2e", 0.515, 0.25, 0.9227], ["S", "2e", 0.3283, 0.25, 0.6729], ["O", "2e", 0.4705, 0.25, 0.0352], ["O", "2e", 0.7504, 0.25, 0.9053], ["F", "2e", 0.3313, 0.25, 0.5224], ["F", "4f", 0.0993, 0.0368, 0.643], ["F", "4f", 0.4471, 0.5318, 0.3118]], "relaxed_in": "r²SCAN+rVV10", "starting_structure": "a measured one from the Crystallography Open Database"}, "ground_state": {"method": "r²SCAN+rVV10", "program": "dft", "energy_above_hull_meV_per_atom": 296, "magnetic_order": "none"}, "notes_on_the_results": {"notes": ["Light that passes straight through the layers has indices of 1.405 and 1.496, which differ by 0.091.", "The static permittivity is too unsure to count as a result. A vibration at Γ is imaginary, at 30i cm⁻¹, so in r²SCAN+rVV10 the crystal would distort, unless zero-point motion or heat holds it. The ions' response holds only at a minimum. Moving the atoms along the vibration at 30i cm⁻¹ would lower the space group to P-1. From the electrons and the real vibrations alone, the static permittivity would be 5.45 along b, and from 3.88 to 4.20 in the plane of a and c, with a mean of 4.51.", "The lowest optical vibration's kinetic energy is 95% F, and the highest one's 70% N and 29% O.", "By site, the lowest vibration's kinetic energy is 53% F2 and 42% F3.", "The structure's symmetry forbids piezoelectricity."]}, "run_times": {"this_property": ["r²SCAN+rVV10 finite-difference Γ-point phonons with their ground state (22 atoms, 36 k-points): 3.9 min on 16 vCPUs (Intel Xeon).", "r²SCAN DFPT permittivity and Born charges with their ground state (22 atoms, 36 k-points, further k-points of its own for the field's response): 23 s on 16 vCPUs (AMD EPYC).", "Together these used 69 vCPU-minutes."]}}